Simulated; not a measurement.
{"formula": "Li2AgBr3", "space_group": "Imm2", "property": "relaxed structure and formation energy", "method": {"name": "r²SCAN+rVV10", "program": "dft"}, "notes": ["A learned potential took the relaxation's first steps, and DFT finished it. No distortion of lower symmetry was looked for, except any that an order of spins or orbitals brings, so the crystal may be unstable against one.", "The hull is built from a list of measured and predicted phases of these elements, in the same method. Most of those were relaxed by a learned potential and then loosely by DFT, which in a few left the potential's cell as it was.", "In our tests the cohesive energies of 22 transition metals missed by 0.4 eV per atom on average, and a compound carries its elements' errors in proportion.", "A label such as Br1 counts that element's sites, in the structure's order.", "The formation energy is relative to bcc Li, fcc Ag and solid Br₂.", "r²SCAN+rVV10 puts Cu's and Ag's filled d levels too high, so such a compound's gap is typically 1 to 2 eV too narrow, and can close."], "structure": {"cell": {"a": 4.166, "b": 12.564, "c": 5.942}, "sites": [["Li", "4d", 0, 0.3314, 0], ["Ag", "2a", 0, 0, 0.0125], ["Br", "2b", 0, 0.5, 0.2227], ["Br", "4d", 0, 0.1765, 0.2655]], "relaxed_in": "r²SCAN+rVV10", "before_relaxation": {"source": "a calculated one from the Alexandria database", "space_group": "Imm2", "cell": {"a": 4.272, "b": 12.779, "c": 6.028}, "sites": [["Li", "4d", 0, 0.3309, 0], ["Ag", "2a", 0, 0, 0.0082], ["Br", "2b", 0, 0.5, 0.2254], ["Br", "4d", 0, 0.1753, 0.2659]]}}, "values": {"formation_energy_eV_per_atom": -1.268, "energy_above_hull_meV_per_atom": 35, "cohesive_energy_eV_per_atom": 3.08, "band_gap_eV": 3.29, "gap_is_direct": true, "least_direct_gap_eV": 3.29, "density_g_per_cm3": 3.86, "volume_Å3_per_atom": 25.92, "magnetic_order": "none", "dimensions_of_bonding": 3, "is_polar": true, "nearest_neighbours_Å": {"Li–Br": 2.5, "Ag–Br": 2.68}, "neighbours": {"Li": "4 Br (1 at 2.50 and 3 at 2.51 Å) [LiBr₄ tetrahedron]", "Ag": "4 Br (2 at 2.68 and 2 at 2.70 Å) [AgBr₄ tetrahedron, angles 101 to 112°]", "Br1": "2 Li at 2.50 Å and 2 Ag at 2.70 Å", "Br2": "3 Li at 2.51 Å and 1 Ag at 2.68 Å"}, "lowest_mixture_of_other_formulas": [{"formula": "LiBr", "space_group": "Fm-3m", "share_of_atoms": 0.667, "formation_energy_eV_per_atom": -1.736, "structure_is_from": "the Materials Project"}, {"formula": "AgBr", "space_group": "Fm-3m", "share_of_atoms": 0.333, "formation_energy_eV_per_atom": -0.436, "structure_is_from": "the Materials Project"}], "energy_above_that_mixture_meV_per_atom": 35}, "notes_on_the_results": {"notes": ["Through its 4 Br, Li shares corners with 7 Li (Li–Br–Li 112 to 116°) and 5 Ag. Through its 4 Br, Ag shares corners with 10 Li and 2 Ag (Ag–Br–Ag 101°).", "Learned potentials relaxed some other structures of this formula and put them higher, and DFT didn't calculate them. The nearest is in space group Pnma, and is estimated to lie about 100 meV per atom higher.", "The relaxed crystal is itself among the listed phases, one from Alexandria.", "No moments survive from a start with parallel spins.", "The band gap is direct, at Γ. The valence bands are as high at the zone-boundary point k = (0, 1, 0), to within 0.01 eV. Here k is in the reciprocal axes of the conventional cell."], "on_the_method": {"known_error": "On compounds with a large volume per atom in our tests, it missed measured formation enthalpies by 0.06 eV per atom and volumes by 1.7% on average. Its competing phases and elements may have used any of our builds. Put on one zero, their energies agreed within 0.13 meV per atom in nine of ten, but about one magnetic run in fifty ended in another state."}}, "run_times": {"relaxation_and_ground_state": ["The learned potential PET-MAD, first guess at the structure, which DFT may not use (6 atoms): 11 s on 4 vCPUs (AMD EPYC).", "r²SCAN+rVV10 single point, 2 runs (6 atoms): 11 s (64 k-points, spin-polarised) and 11 s (243 k-points) on 4 vCPUs (AMD EPYC).", "r²SCAN+rVV10 relaxation (6 atoms, 64 k-points, 6 steps): 12 s on 4 vCPUs (AMD EPYC).", "r²SCAN+rVV10 single point with band energies, 2 runs (6 atoms, 64 k-points): 7 s (bands at 8 k-points) and 12 s (bands at 79 k-points) on 4 vCPUs (AMD EPYC).", "Together these used 4.3 vCPU-minutes."]}}